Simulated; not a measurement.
{"formula": "CsRb3Ag2Sb2", "space_group": "Pm", "property": "spin–orbit splittings at the band edges", "method": {"name": "r²SCAN with spin–orbit coupling", "program": "dft", "known_error": "In our tests on 11 semiconductors with no atom heavier than tellurium, r²SCAN's split-off energies were typically 5% under the measured ones (in Carrier and Wei, arXiv:cond-mat/0403409), while its gaps are usually too narrow, and its spin splittings have had only one test against measurement (Sakano et al., arXiv:1205.3005)."}, "notes": ["The bands, and so the gap, were made self-consistent with spin–orbit coupling, with no atom moved.", "Coordinates of k are in the reciprocal axes of the conventional cell.", "The remaining notes are on the crystal's structure and ground state.", "The gap in r²SCAN+rVV10 is typically 20 to 30% too narrow, by our tests."], "structure": {"cell": {"a": 6.72, "b": 6.499, "c": 7.206, "beta": 105.5}, "sites": [["Cs", "1a", 0, 0, 0], ["Rb", "1a", 0.3521, 0, 0.6722], ["Rb", "1b", 0.0716, 0.5, 0.3492], ["Rb", "1b", 0.7258, 0.5, 0.6805], ["Ag", "2c", 0.5415, 0.2506, 0.1774], ["Sb", "1a", 0.7826, 0, 0.441], ["Sb", "1b", 0.296, 0.5, 0.9161]], "relaxed_in": "r²SCAN+rVV10", "starting_structure": "a calculated one from the Open Quantum Materials Database"}, "values": {"r²SCAN_gap_without_the_coupling_eV": 1.42, "r²SCAN_gap_with_the_coupling_eV": 1.4, "valence_top_at": "near k = (0, 0.17, 0)", "conduction_bottom_at": "Γ", "valence_spin_splitting_meV": 5, "valence_spin_splitting_coefficient_α_eV_Å": "under 0.05", "conduction_spin_splitting_meV": 0, "conduction_spin_splitting_coefficient_α_eV_Å": 0.11}, "ground_state": {"method": "r²SCAN+rVV10", "program": "dft", "energy_above_hull_meV_per_atom": 5, "magnetic_order": "none"}, "notes_on_the_results": {"notes": ["Without the coupling, neither edge is a threefold level that lies clear of the other bands, so no split-off energy is given.", "Spins at the valence edge: the band's two branches lie 4.9 meV apart. The edge lies 0.161 Å⁻¹ from Γ, where time reversal makes them meet, and 4.2 meV higher than the band there. Near Γ they have no splitting that is linear in k, or one with a coefficient under 0.05 eV Å. The fit gives about 0.047, which is too small to be resolved here.", "Spins at the conduction edge: the band's two branches lie within 1 meV of each other. Near Γ they part by 2αk, with a linear coefficient α of 0.11 eV Å along [0 1 0], under 0.05 along [1 0 −1], and next to nothing at right angles to both. The spins keep mostly to one axis, along [1 0 −1]. Their component along it makes up 92% of their squared length, with each direction of k weighted by its splitting squared. Rashba's pattern makes up 78% of the spins' squared length, with the same weights."]}, "run_times": {"this_property": ["r²SCAN single point, 2 runs (8 atoms): 8 s (30 k-points) and 19 s (120 k-points) on 4 vCPUs (Intel Xeon).", "r²SCAN single point with band energies, 2 runs (8 atoms, 30 k-points): 16 s (bands at 24 k-points) and 31 s (bands at 84 k-points) on 4 vCPUs (Intel Xeon).", "r²SCAN+SOC single point with band energies (8 atoms, 30 k-points, with a search for the band edges over many further k-points): 77 s on 16 vCPUs (Intel Xeon).", "Together these used 25 vCPU-minutes."]}}